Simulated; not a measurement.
{"formula": "Sc", "space_group": "P6_3/mmc", "property": "sound speeds, the Debye temperature, and rough estimates of the thermal conductivity", "method": {"name": "Christoffel's equation for sound, starting from the crystal as relaxed in rVV10", "program": "VASP 6.6.1", "run_in": "rVV10", "by_quantity": ["Debye temperature, longitudinal speed of sound, transverse speed of sound: rVV10, from the elastic constants"], "in_general": "The elastic constants, from strained cells in the ground state's own method, give the speeds and the Debye temperature. Cahill's model gives the conductivity of a glass, and Slack's formula a rough one for the crystal, with no scattering calculated and the anharmonicity guessed from Poisson's ratio. In our test on 51 measured crystals, with r²SCAN's elastic constants, Slack's was typically off by a factor of 2.6, either way. The ground state's own program gives the stresses. Our own scripts fit the elastic constants to them, and apply the published formulas."}, "values": {"longitudinal_sound_speed_of_a_polycrystal_in_km/s": 5.73, "shear_sound_speed_of_a_polycrystal_in_km/s": 3.27, "Debye_mean_of_the_sound_speeds_in_km/s": 3.63, "highest_sound_speed_in_any_direction_in_km/s": 5.85, "lowest_sound_speed_in_any_direction_in_km/s": 3.16, "acoustic_impedance_of_a_polycrystal_in_MRayl": 17.6, "Debye_temperature_from_the_elastic_constants_in_K": 373, "least_lattice_thermal_conductivity_at_300_K_by_Cahill's_model_in_W/(m_K)": 0.74, "lattice_thermal_conductivity_at_300_K_by_Slack's_formula_in_W/(m_K)": null}, "structure": {"cell": {"a": 3.306, "c": 5.139}, "sites": [["Sc", "2c", "1/3", "2/3", 0.25]], "relaxed_in": "rVV10", "starting_structure": "a measured one from the Crystallography Open Database"}, "notes_on_the_results": {"notes": ["Sound, from the elastic constants by VASP's rVV10: in a polycrystal 5.73 km/s lengthwise and 3.27 in shear, from a bulk modulus of 57.0 GPa, a shear modulus of 32.8 GPa and a density of 3.07 g/cm³. Its acoustic impedance is 17.6 MRayl.", "The three waves' speeds in km/s are 5.83, 3.24 and 3.16 along a; 5.85, 3.16 and 3.16 along c. Over all directions they range from 3.16 to 5.85.", "Debye temperature: 373 K, from a mean speed of 3.63 km/s, which is over the single crystal's directions and weights the slowest waves most.", "Cahill's model gives 0.74 W/(m K) at 300 K for the conductivity that its lattice would have as a glass, which is roughly the least that it could have.", "In rVV10 it is a metal, whose electrons carry and scatter heat, so Slack's estimate is left out."]}, "run_times": {"this_calculation": ["The learned potential PET-OMat, finite-difference Hessian to precondition DFT's relaxation, 4 runs (2 atoms): 1 to 10 s each on 4 vCPUs (AMD EPYC), summing to 21 s.", "VASP, rVV10 relaxation in a fixed cell for the elastic constants, 4 runs (2 atoms, 10,000 k-points): from 77 s (1 step) to 12 min (3 steps) on 16 vCPUs, summing to 26 min.", "Together these used 7.0 vCPU-hours."]}}